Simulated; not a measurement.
{"formula": "Cs2NpS2Cl2", "space_group": "I4/mmm", "property": "altermagnetism and spin splitting", "method": {"name": "r²SCAN+rVV10", "program": "dft", "known_error": "Its classing of a given order agreed with a second analysis for all 137 antiferromagnets in our tests, so it is as sure as the calculated order and structure."}, "notes": ["These values belong to the calculated collinear order, which may well not be the real one, and another order would have others.", "In the calculated order, spins are opposed in half of the Np–Np pairs at 5.26 Å and in all at 7.44 Å. The real crystal's pattern can be another.", "The values leave out spin–orbit coupling.", "The remaining notes are on the crystal's structure and ground state.", "A partly filled 5f shell has several states in r²SCAN, and a calculation can end in one that is up to 0.1 eV per atom above the lowest, with another gap and another ranking of the magnetic orders.", "The moments on neptunium are the spins alone, without the orbital moment, which opposes the spin and is usually as large or larger. The real moments on neptunium, and their order, may be quite different, or they may vanish.", "r²SCAN puts the filled 5f levels of neptunium too high and the empty ones too low, so the real gap may be much wider than r²SCAN's.", "r²SCAN+rVV10 can choose the wrong magnetic order, or give one to a crystal that really has none."], "caution": "The crystal's structure or ground state is in some doubt; see the notes after the results.", "structure": {"cell": {"a": 5.261, "c": 17.358}, "sites": [["Cs", "4e", 0, 0, 0.358], ["Np", "2a", 0, 0, 0], ["S", "4c", 0, 0.5, 0], ["Cl", "4e", 0, 0, 0.1574]], "relaxed_in": "r²SCAN+rVV10", "starting_structure": "a calculated one from the Alexandria database"}, "values": {"is_altermagnet": false, "largest_spin_moment_within_a_sphere_μB": 2.9}, "ground_state": {"method": "r²SCAN+rVV10", "program": "dft", "energy_above_hull_meV_per_atom": 53, "magnetic_order": "antiferromagnetic", "kind_of_order_is_decided_in_this_method": false}, "notes_on_the_results": {"notes": ["It isn't an altermagnet, since a translation takes one spin's atoms to the other's, which makes the two spins' bands the same at every k-point. None of the orders that were searched is one.", "The remaining notes are on the crystal's structure and ground state.", "The magnetic order is undecided, since the states that were compared may fill their orbitals differently."]}}